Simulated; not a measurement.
{"formula": "Mg7SiN6", "space_group": "Ibam", "property": "infrared spectrum", "method": {"name": "r²SCAN, from the harmonic vibrations at Γ and the Born charges", "program": "dft", "known_error": "In our tests of r²SCAN on 200 measured infrared and Raman lines of 41 crystals, half of the frequencies were within 1.6% and nine in ten within 7%, soft ones worst, but no intensity was compared with a measurement."}, "notes": ["By symmetry, the optical modes are 10Ag + 12B1g + 10B2g + 10B3g, seen in Raman spectra alone; 9B1u + 11B2u + 11B3u, seen in infrared spectra alone; and 8Au, seen in neither.", "Only a few kinds of bond are examined in naming a mode's motion, so it may also stretch others.", "The lines are at their harmonic, transverse frequencies. Stability away from Γ wasn't calculated. Intensities are areas, averaged over directions and for a mole of the formula as it's written. A relative one has the largest as 100, and is null where symmetry forbids the line. Brackets give the direction of the field that is absorbed. Only the main shares of the kinetic energy are given.", "The remaining notes are on the crystal's structure and ground state.", "The gap in r²SCAN is typically 20 to 30% too narrow, by our tests."], "caution": "Some of these results are doubtful; see the notes after them.", "structure": {"cell": {"a": 5.448, "b": 10.198, "c": 11.398}, "sites": [["Mg", "4a", 0, 0, 0.25], ["Mg", "8j", 0.2174, 0.0427, 0], ["Mg", "16k", 0.1057, 0.2712, 0.1202], ["Si", "4b", 0.5, 0, 0.25], ["N", "8j", 0.1291, 0.8449, 0], ["N", "16k", 0.1938, 0.3945, 0.3279]], "relaxed_in": "r²SCAN", "starting_structure": "a calculated one from the Alexandria database"}, "values": {"infrared_active_lines": 31, "strongest_line_cm-1": 481, "its_intensity_km_per_mol": 1923, "total_intensity_km_per_mol": 13469, "highest_polar_longitudinal_frequency_cm-1": 921, "lines": [{"frequency_cm-1": 130, "symmetry": "B2g", "relative_intensity": null, "raman_active": true, "kinetic_energy": "Mg 80%, N 17%"}, {"frequency_cm-1": 133, "symmetry": "B3g", "relative_intensity": null, "raman_active": true, "kinetic_energy": "Mg 73%, N 26%"}, {"frequency_cm-1": 160, "symmetry": "B1u (∥ c)", "relative_intensity": 5, "raman_active": false, "kinetic_energy": "Mg 91%"}, {"frequency_cm-1": 171, "symmetry": "Ag", "relative_intensity": null, "raman_active": true, "kinetic_energy": "Mg 93%"}, {"frequency_cm-1": 179, "symmetry": "B3u (∥ a)", "relative_intensity": 3, "raman_active": false, "kinetic_energy": "Mg 72%, N 27%"}, {"frequency_cm-1": 186, "symmetry": "B2u (∥ b)", "relative_intensity": 3, "raman_active": false, "kinetic_energy": "Mg 96%"}, {"frequency_cm-1": 195, "symmetry": "Au", "relative_intensity": null, "raman_active": false, "kinetic_energy": "Mg 86%"}, {"frequency_cm-1": 199, "symmetry": "B1g", "relative_intensity": null, "raman_active": true, "kinetic_energy": "Mg 92%"}, {"frequency_cm-1": 201, "symmetry": "B3g", "relative_intensity": null, "raman_active": true, "kinetic_energy": "Mg 51%, N 30%, Si 19%"}, {"frequency_cm-1": 201, "symmetry": "B1u (∥ c)", "relative_intensity": 11, "raman_active": false, "kinetic_energy": "Mg 92%"}, {"frequency_cm-1": 205, "symmetry": "B2g", "relative_intensity": null, "raman_active": true, "kinetic_energy": "Mg 84%, N 15%"}, {"frequency_cm-1": 213, "symmetry": "B3u (∥ a)", "relative_intensity": 2, "raman_active": false, "kinetic_energy": "Mg 78%, N 16%"}, {"frequency_cm-1": 219, "symmetry": "B1g", "relative_intensity": null, "raman_active": true, "kinetic_energy": "Mg 69%, N 28%"}, {"frequency_cm-1": 238, "symmetry": "B2g", "relative_intensity": null, "raman_active": true, "kinetic_energy": "Mg 71%, N 26%"}, {"frequency_cm-1": 238, "symmetry": "Ag", "relative_intensity": null, "raman_active": true, "kinetic_energy": "Mg 81%, N 19%"}, {"frequency_cm-1": 246, "symmetry": "B3g", "relative_intensity": null, "raman_active": true, "kinetic_energy": "Mg 73%, N 18%"}, {"frequency_cm-1": 250, "symmetry": "Au", "relative_intensity": null, "raman_active": false, "kinetic_energy": "Mg 87%"}, {"frequency_cm-1": 250, "symmetry": "B3u (∥ a)", "relative_intensity": 4, "raman_active": false, "kinetic_energy": "Mg 75%, N 15%"}, {"frequency_cm-1": 257, "symmetry": "B1u (∥ c)", "relative_intensity": 47, "raman_active": false, "kinetic_energy": "Mg 59%, N 26%, Si 16%"}, {"frequency_cm-1": 263, "symmetry": "B1g", "relative_intensity": null, "raman_active": true, "kinetic_energy": "Mg 54%, Si 24%, N 22%"}, {"frequency_cm-1": 263, "symmetry": "B2u (∥ b)", "relative_intensity": 2, "raman_active": false, "kinetic_energy": "Mg 95%"}, {"frequency_cm-1": 267, "symmetry": "B2g", "relative_intensity": null, "raman_active": true, "kinetic_energy": "Mg 77%, N 19%"}, {"frequency_cm-1": 288, "symmetry": "B2u (∥ b)", "relative_intensity": 16, "raman_active": false, "kinetic_energy": "Mg 52%, N 46%"}, {"frequency_cm-1": 299, "symmetry": "B3u (∥ a)", "relative_intensity": 5, "raman_active": false, "kinetic_energy": "N 61%, Mg 38%", "motion": "turns SiN₄ groups"}, {"frequency_cm-1": 304, "symmetry": "B1u (∥ c)", "relative_intensity": 6, "raman_active": false, "kinetic_energy": "Mg 84%, N 16%"}, {"frequency_cm-1": 317, "symmetry": "B1g", "relative_intensity": null, "raman_active": true, "kinetic_energy": "Mg 59%, N 26%"}, {"frequency_cm-1": 326, "symmetry": "B3g", "relative_intensity": null, "raman_active": true, "kinetic_energy": "Mg 96%"}, {"frequency_cm-1": 329, "symmetry": "B2g", "relative_intensity": null, "raman_active": true, "kinetic_energy": "Mg 63%, N 23%"}, {"frequency_cm-1": 334, "symmetry": "B3u (∥ a)", "relative_intensity": 3, "raman_active": false, "kinetic_energy": "Mg 98%"}, {"frequency_cm-1": 344, "symmetry": "Ag", "relative_intensity": null, "raman_active": true, "kinetic_energy": "Mg 82%, N 18%"}, {"frequency_cm-1": 345, "symmetry": "B1g", "relative_intensity": null, "raman_active": true, "kinetic_energy": "Mg 88%"}, {"frequency_cm-1": 346, "symmetry": "B2u (∥ b)", "relative_intensity": 2, "raman_active": false, "kinetic_energy": "Mg 59%, N 25%, Si 16%"}, {"frequency_cm-1": 362, "symmetry": "B2g", "relative_intensity": null, "raman_active": true, "kinetic_energy": "Mg 70%, N 20%"}, {"frequency_cm-1": 368, "symmetry": "Au", "relative_intensity": null, "raman_active": false, "kinetic_energy": "Mg 79%, N 21%"}, {"frequency_cm-1": 377, "symmetry": "B2u (∥ b)", "relative_intensity": 9, "raman_active": false, "kinetic_energy": "Mg 53%, N 36%"}, {"frequency_cm-1": 380, "symmetry": "B1g", "relative_intensity": null, "raman_active": true, "kinetic_energy": "Mg 65%, N 32%"}, {"frequency_cm-1": 380, "symmetry": "Ag", "relative_intensity": null, "raman_active": true, "kinetic_energy": "Mg 87%"}, {"frequency_cm-1": 392, "symmetry": "B3u (∥ a)", "relative_intensity": 14, "raman_active": false, "kinetic_energy": "Mg 69%, N 31%"}, {"frequency_cm-1": 393, "symmetry": "B3g", "relative_intensity": null, "raman_active": true, "kinetic_energy": "N 51%, Mg 42%", "motion": "stretches Mg–N"}, {"frequency_cm-1": 401, "symmetry": "B3g", "relative_intensity": null, "raman_active": true, "kinetic_energy": "N 67%, Mg 32%", "motion": "stretches Mg–N"}, {"frequency_cm-1": 404, "symmetry": "B1u (∥ c)", "relative_intensity": 7, "raman_active": false, "kinetic_energy": "Mg 57%, N 24%, Si 18%", "motion": "stretches Mg–N"}, {"frequency_cm-1": 407, "symmetry": "Au", "relative_intensity": null, "raman_active": false, "kinetic_energy": "N 85%", "motion": "stretches Mg–N"}, {"frequency_cm-1": 418, "symmetry": "Ag", "relative_intensity": null, "raman_active": true, "kinetic_energy": "Mg 78%, N 22%"}, {"frequency_cm-1": 429, "symmetry": "B2g", "relative_intensity": null, "raman_active": true, "kinetic_energy": "N 67%, Mg 26%", "motion": "stretches Mg–N"}, {"frequency_cm-1": 430, "symmetry": "B3g", "relative_intensity": null, "raman_active": true, "kinetic_energy": "Mg 83%"}, {"frequency_cm-1": 433, "symmetry": "B1u (∥ c)", "relative_intensity": 0, "raman_active": false, "kinetic_energy": "N 71%, Mg 26%", "motion": "turns SiN₄ groups"}, {"frequency_cm-1": 435, "symmetry": "Au", "relative_intensity": null, "raman_active": false, "kinetic_energy": "Mg 57%, N 43%"}, {"frequency_cm-1": 444, "symmetry": "B2u (∥ b)", "relative_intensity": 19, "raman_active": false, "kinetic_energy": "Mg 60%, N 39%"}, {"frequency_cm-1": 447, "symmetry": "B1g", "relative_intensity": null, "raman_active": true, "kinetic_energy": "N 67%, Mg 27%", "motion": "stretches Mg–N"}, {"frequency_cm-1": 449, "symmetry": "B3u (∥ a)", "relative_intensity": 83, "raman_active": false, "kinetic_energy": "Mg 57%, N 33%", "motion": "stretches Mg–N"}, {"frequency_cm-1": 462, "symmetry": "B2g", "relative_intensity": null, "raman_active": true, "kinetic_energy": "N 68%, Si 18%", "motion": "stretches Mg–N"}, {"frequency_cm-1": 468, "symmetry": "Au", "relative_intensity": null, "raman_active": false, "kinetic_energy": "Mg 59%, N 41%"}, {"frequency_cm-1": 468, "symmetry": "B3g", "relative_intensity": null, "raman_active": true, "kinetic_energy": "N 64%, Mg 33%", "motion": "stretches Mg–N"}, {"frequency_cm-1": 469, "symmetry": "B1u (∥ c)", "relative_intensity": 94, "raman_active": false, "kinetic_energy": "N 68%, Mg 20%", "motion": "stretches Mg–N"}, {"frequency_cm-1": 472, "symmetry": "B3u (∥ a)", "relative_intensity": 41, "raman_active": false, "kinetic_energy": "N 82%", "motion": "stretches Mg–N"}, {"frequency_cm-1": 474, "symmetry": "Ag", "relative_intensity": null, "raman_active": true, "kinetic_energy": "N 81%, Mg 19%", "motion": "stretches Mg–N"}, {"frequency_cm-1": 477, "symmetry": "B1g", "relative_intensity": null, "raman_active": true, "kinetic_energy": "Mg 60%, N 38%", "motion": "stretches Mg–N"}, {"frequency_cm-1": 481, "symmetry": "B2u (∥ b)", "relative_intensity": 100, "raman_active": false, "kinetic_energy": "Mg 61%, N 39%", "motion": "stretches Mg–N"}, {"frequency_cm-1": 496, "symmetry": "Ag", "relative_intensity": null, "raman_active": true, "kinetic_energy": "N 60%, Mg 40%"}, {"frequency_cm-1": 511, "symmetry": "B2u (∥ b)", "relative_intensity": 23, "raman_active": false, "kinetic_energy": "N 62%, Mg 34%", "motion": "stretches Mg–N"}, {"frequency_cm-1": 521, "symmetry": "B1g", "relative_intensity": null, "raman_active": true, "kinetic_energy": "N 46%, Mg 45%", "motion": "stretches Mg–N"}, {"frequency_cm-1": 523, "symmetry": "Ag", "relative_intensity": null, "raman_active": true, "kinetic_energy": "N 83%, Mg 17%", "motion": "stretches Mg–N"}, {"frequency_cm-1": 525, "symmetry": "B2u (∥ b)", "relative_intensity": 0, "raman_active": false, "kinetic_energy": "N 83%, Mg 16%", "motion": "stretches Mg–N"}, {"frequency_cm-1": 527, "symmetry": "B1u (∥ c)", "relative_intensity": 0, "raman_active": false, "kinetic_energy": "N 75%, Si 16%", "motion": "bends SiN₄ groups"}, {"frequency_cm-1": 552, "symmetry": "B1g", "relative_intensity": null, "raman_active": true, "kinetic_energy": "N 71%, Mg 23%", "motion": "stretches Mg–N"}, {"frequency_cm-1": 571, "symmetry": "B3u (∥ a)", "relative_intensity": 0, "raman_active": false, "kinetic_energy": "N 71%, Mg 26%", "motion": "stretches Mg–N"}, {"frequency_cm-1": 585, "symmetry": "Ag", "relative_intensity": null, "raman_active": true, "kinetic_energy": "N 99%", "motion": "bends SiN₄ groups"}, {"frequency_cm-1": 589, "symmetry": "Au", "relative_intensity": null, "raman_active": false, "kinetic_energy": "N 87%", "motion": "bends SiN₄ groups"}, {"frequency_cm-1": 601, "symmetry": "B2u (∥ b)", "relative_intensity": 9, "raman_active": false, "kinetic_energy": "N 62%, Si 26%", "motion": "bends SiN₄ groups"}, {"frequency_cm-1": 602, "symmetry": "B1g", "relative_intensity": null, "raman_active": true, "kinetic_energy": "N 77%, Mg 19%", "motion": "stretches Mg–N"}, {"frequency_cm-1": 608, "symmetry": "B3u (∥ a)", "relative_intensity": 31, "raman_active": false, "kinetic_energy": "N 61%, Si 30%", "motion": "bends SiN₄ groups"}, {"frequency_cm-1": 617, "symmetry": "B3g", "relative_intensity": null, "raman_active": true, "kinetic_energy": "N 58%, Si 26%, Mg 16%", "motion": "bends SiN₄ groups"}, {"frequency_cm-1": 630, "symmetry": "B2g", "relative_intensity": null, "raman_active": true, "kinetic_energy": "N 78%", "motion": "bends SiN₄ groups"}, {"frequency_cm-1": 798, "symmetry": "B1u (∥ c)", "relative_intensity": 51, "raman_active": false, "kinetic_energy": "N 74%, Si 25%", "motion": "stretches Si–N antisymmetrically"}, {"frequency_cm-1": 813, "symmetry": "B1g", "relative_intensity": null, "raman_active": true, "kinetic_energy": "N 74%, Si 25%", "motion": "stretches Si–N antisymmetrically"}, {"frequency_cm-1": 839, "symmetry": "B3g", "relative_intensity": null, "raman_active": true, "kinetic_energy": "N 69%, Si 30%", "motion": "stretches Si–N antisymmetrically"}, {"frequency_cm-1": 846, "symmetry": "B2u (∥ b)", "relative_intensity": 63, "raman_active": false, "kinetic_energy": "N 70%, Si 29%", "motion": "stretches Si–N antisymmetrically"}, {"frequency_cm-1": 851, "symmetry": "Ag", "relative_intensity": null, "raman_active": true, "kinetic_energy": "N 99%", "motion": "stretches Si–N symmetrically"}, {"frequency_cm-1": 863, "symmetry": "B3u (∥ a)", "relative_intensity": 51, "raman_active": false, "kinetic_energy": "N 72%, Si 25%", "motion": "stretches Si–N antisymmetrically"}, {"frequency_cm-1": 863, "symmetry": "Au", "relative_intensity": null, "raman_active": false, "kinetic_energy": "N 96%", "motion": "stretches Si–N symmetrically"}, {"frequency_cm-1": 864, "symmetry": "B2g", "relative_intensity": null, "raman_active": true, "kinetic_energy": "N 67%, Si 31%", "motion": "stretches Si–N antisymmetrically"}]}, "ground_state": {"method": "r²SCAN", "program": "dft", "energy_above_hull_meV_per_atom": 83, "magnetic_order": "none"}, "notes_on_the_results": {"notes": ["The second strongest line, at 469 cm⁻¹, is 94% as strong as the strongest, so a small error could make them change places.", "The Born charges, as means over directions and each element's atoms, are 1.92 for Mg, 2.81 for Si and −2.71 for N. A line's dipole needn't follow from the mean Born charges, since their principal values run from −3.50 to −2.29 for N."]}, "run_times": {"this_property": ["r²SCAN DFPT Γ-point phonons, permittivity and Born charges with their ground state (28 atoms, 45 k-points, further k-points of its own for the field's response): 60 s on 16 vCPUs (AMD EPYC)."]}}